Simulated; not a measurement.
{"formula": "Ba2TeS", "space_group": "R3m", "property": "electric field gradients and quadrupole couplings", "method": {"name": "r²SCAN+rVV10", "program": "dft", "known_error": "In our tests on 74 crystals, 83 quadrupole couplings of various elements lay typically 10% from the measured ones, and within 25% four times in five, though small ones can be far off."}, "notes": ["The gradients are for atoms at rest. Vzz is the tensor's principal value of largest size. A coupling is the size of eQVzz/h, for the isotope's tabulated quadrupole moment Q (Stone, IAEA, INDC(NDS)-0833, 2021). A site's number counts its element's sites in the structure's order.", "Spin–orbit coupling is left out, which can move the gradients at and beside Te. In our tests it moved some heavy elements' by next to nothing, and Bi's in Bi₂Se₃ by over half.", "The remaining notes are on the crystal's structure and ground state.", "The gap in r²SCAN+rVV10 is typically 20 to 30% too narrow, by our tests.", "With spin–orbit coupling a gap in r²SCAN+rVV10 is usually too narrow, so it needn't be nearer the real one than the gap without."], "caution": "The crystal's structure or ground state is in some doubt; see the notes after the results.", "values": {"sites": {"Ba1": {"Vzz_1e21_V_per_m2": -0.88, "asymmetry": 0.0, "isotope": "137Ba", "quadrupole_coupling_size_MHz": 5.01, "highest_NQR_line_MHz": 2.5}, "Ba2": {"Vzz_1e21_V_per_m2": -5.85, "asymmetry": 0.0, "isotope": "137Ba", "quadrupole_coupling_size_MHz": 33.4, "highest_NQR_line_MHz": 16.7}, "Te": {"Vzz_1e21_V_per_m2": 3.69, "asymmetry": 0.0}, "S": {"Vzz_1e21_V_per_m2": -1.03, "asymmetry": 0.0, "Vzz_axis": "along c", "isotope": "33S", "quadrupole_coupling_size_MHz": 1.73, "highest_NQR_line_MHz": 0.866}}}, "structure": {"cell": {"a": 4.629, "c": 24.288}, "sites": [["Ba", "3a", 0, 0, 0], ["Ba", "3a", 0, 0, 0.1828], ["Te", "3a", 0, 0, 0.4241], ["S", "3a", 0, 0, 0.5926]], "relaxed_in": "r²SCAN+rVV10", "starting_structure": "a calculated one from the Alexandria database"}, "ground_state": {"method": "r²SCAN+rVV10", "program": "dft", "energy_above_hull_meV_per_atom": 93, "magnetic_order": "none"}, "notes_on_the_results": {"notes": ["By Löwdin's projections, S's p orbital along the axis of Vzz holds 1.63 electrons, and the two across it 1.62 each on average. These counts move charge from anions to cations, so they compare only between sites with like neighbours, and to about 0.03 electron. In our tests an imbalance of under 0.2 electron followed the gradient poorly.", "The remaining notes are on the crystal's structure and ground state.", "Another structure of this formula, one from Alexandria in space group R-3m, lies 62 meV per atom below the crystal."]}, "run_times": {"this_property": ["r²SCAN+rVV10 single point with electric field gradients (4 atoms, 256 k-points): 23 s on 4 vCPUs (Intel Xeon).", "r²SCAN+rVV10 single point (4 atoms, 256 k-points): 18 s on 4 vCPUs (Intel Xeon).", "Together these used 2.7 vCPU-minutes."]}}